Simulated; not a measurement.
{"step": "Al(CH3)2* + ZrI4* → Al(CH3)2I* + ZrI3*", "face": "D0₂₃-ZrAl₃(110)", "about": "Part of a network of reactions for the thermal atomic layer deposition of ZrAl3 on itself. The slab was cut from the crystal at rev-vdW-DF2's lattice (a = 4.007, c = 17.296 Å), and is 8.6 Å thick, with its lowest 57% of atoms held and Al outermost. In rev-vdW-DF2 it had the lowest surface energy of 26 endings of 5 low-index faces that aren't polar, each in its smallest cell, at chemical potentials midway between those of the film's equilibria with its two neighbouring solids. In rev-vdW-DF2's tests of this slab with Cl, CO and an adatom, a finer k-mesh than the energies' moved an energy of adsorption by up to 0.03 eV (1.9%), a wider cell (where the site was the same) by 0.01 eV (0.7%), and more held layers by 0.05 eV (3.6%), where the percentages are of those energies' mean size. The film is taken to be this form of the crystal, though it may grow in another, or be amorphous.", "method": "Plane-wave PAW DFT in our DFT code. rev-vdW-DF2 made the structures and vibrations, from starts that learned potentials proposed, and r²SCAN+rVV10, optB88-vdW and RPBE are single points on those structures. optB88-vdW is close kin to rev-vdW-DF2, so their agreement shows little, and RPBE has no dispersion, so it binds large fragments too weakly. A star marks what is adsorbed. Each fragment is alone in its cell on a clean face, where a film that grows is crowded and rough. Energies are electronic, with no zero-point energy unless they say so. The slab is Al66Zr18, with its lowest 48 atoms held, in a cell of 1.47 nm² by 25 Å, with a dipole correction. Its k-mesh is 2×2 shifted for structures and 3×3 shifted for energies, which are extrapolated from a Gaussian smearing of 0.2 eV. Each energy had a search for lower electronic states. rev-vdW-DF2's also tested for a magnet, and the other methods have spin only where it found one. Wavenumbers are with the slab held still, so by the reduced mass the stretch of a bond to one of its atoms is too low, by up to about half where that atom is much the lighter. Reactants and products are each at their lowest found, and apart, from runs that aren't among those timed here. For a metal complex that any cycle doses, a whole silane, H2, O2, O3 and N2O, that is only among the forms in which it lands from the gas. Atoms count as bonded within 1.22 times the sum of their covalent radii plus 0.1 Å, and hollows of different stacking aren't told apart.", "search": "The learned potential PET-MAD began 18 scans and 40 guesses with the bonds half made, and refined the lowest, which it also tried at 24 other places. Another learned potential climbed from 32 copies of the lowest tops. DFT tried 3 of the lowest paths, and a lower one may exist. Moves between sites and conformers are taken to be faster than the step. One calculator jumped between all these structures, which is the likely cause of any warning on its trajectory's energy.", "known_errors": ["Against 15 barriers of small molecules on Ru, Rh, Ir and NiAl, derived from measurements (three are those of functionals that match molecular beams, one of them RPBE), the mean absolute error was 0.41 eV (46% of the mean size) in rev-vdW-DF2, 0.50 (55%) in r²SCAN+rVV10, 0.35 (39%) in optB88-vdW and 0.16 (18%) in RPBE. On average rev-vdW-DF2 put the 7 from the gas 0.56 eV (77%) too low, the 5 splittings on the surface 0.29 eV (31%) too low and the 3 recombinations 0.28 eV (22%) too high. In rev-vdW-DF2, 29 differences between them of over 0.2 eV (0.87 on average) were 58% off, and 86% had the right sign. So rev-vdW-DF2 missed our pass mark (0.2 eV and 25%, with differences under 50% off and 85% right in sign). RPBE met it. Trends between faces are barely tested. No measured case had a halogen, a precursor or a large ligand, or was on Mo or a silicide.", "In all 26 whole reactions that were checked against tabulated enthalpies (of metal halides, carbonyls and RuO₄), all four methods put the way from the gaseous precursor to the film too far uphill, by a mean 1.6 to 1.9 eV a molecule (47% to 57% of the mean size). Their spread doesn't show this error, and how it's shared among the steps is unknown.", "A random 162 steps were searched again on PET-MAD alone, about three times as hard and from another seed. In rev-vdW-DF2 its top was over 0.1 eV lower (about 14% of a typical barrier) in 24, and that much higher in 11. Only 10 of the lower ones were converged saddles that lead to the products, and those were at most 0.5 eV lower.", "As a test of the program alone, VASP made r²SCAN+rVV10 single points on the same structures for 1099 steps of smaller fragments without spin. Its barriers differed from our DFT code's by a mean 0.004 eV (0.6% of their mean size), and by at most 0.03."], "outcome": "On the lowest proposed path DFT couldn't converge this step's saddle, so the barrier is only an estimate, which may be too high or too low. The top is no stationary point: DFT relaxed it with its reacting coordinates held where PET-MAD's path was highest, and with springs on any other bond within the adsorbate that was about to part. ", "reaction_energy_eV": {"rev-vdW-DF2": 0.3, "r²SCAN+rVV10": 0.34, "optB88-vdW": 0.28, "RPBE": 0.2, "range": "0.14 eV, 50% of their mean size (0.06 eV without RPBE)", "signs": "agree"}, "in_rev-vdW-DF2": {"apart": {"Al(CH3)2*": "Al to 3 Al and 1 Zr; C to 1 Al", "ZrI4*": "Zr to 4 Al and 1 Zr; I to 1 Al (×4)", "Al(CH3)2I*": "Al to 3 Al and 1 Zr; C to 1 Al; I to 1 Al", "ZrI3*": "Zr to 5 Al; I to 1 Al (×3)"}, "at_the_top": {"bonds_to_the_slab_Å": {"Al1–Al(s)": [2.76, 2.83, 3.0], "Al1–Zr(s)": [2.89], "C2–Al(s)": [2.08], "Zr10–Al(s)": [2.83, 3.01, 3.27, 3.33, 3.48], "Zr10–Zr(s)": [3.0], "I11–Al(s)": [2.79], "I12–Al(s)": [2.82], "I13–Al(s)": [2.89, 2.94], "I14–Al(s)": [2.89]}, "own_bonds_Å": {"Al1–C2": 2.41, "Al1–C6": 2.0, "Zr10–I11": 2.95, "Zr10–I12": 2.9, "Zr10–I13": 3.0, "Al1–I14": 2.79}, "bader_charge_e": -1.76, "bader_charges_e": {"Al1": 1.21, "C2": -0.86, "C6": -0.71, "Zr10": 1.17, "I11": -0.62, "I12": -0.62, "I13": -0.64, "I14": -0.71}, "work_function_eV": {"clean": 4.21, "with_it": 4.32}, "d_band_centre_of_the_bonded_atoms_when_clean_eV": 1.24, "largest_move_of_a_slab_atom_Å": 0.27, "wavenumbers_cm-1": "38i 4i 33 37 40 51 57 64 78 79 82 85 95 110 120 130 144 158 159 174 213 228 245 277 402 522 573 621 633 669 1171 1196 1376 1391 1393 1408 2906 2925 2962 2969 3012 3028", "structure_Å": "Al1 0.00 0.00 1.38; C2 -2.24 -0.11 2.27; H3 -3.18 0.38 2.58; H4 -1.52 0.32 2.98; H5 -2.34 -1.18 2.50; C6 0.63 1.38 2.68; H7 -0.11 2.20 2.80; H8 1.58 1.84 2.37; H9 0.77 0.93 3.67; Zr10 4.41 -1.61 1.46; I11 6.98 -1.87 2.89; I12 4.45 1.04 2.62; I13 4.23 -4.46 2.37; I14 0.67 -2.38 2.66; Zr(s) -0.15 -0.22 -1.50; Al(s) -0.63 2.32 -0.11; Al(s) -2.49 0.25 0.23; Al(s) 2.37 -0.75 -0.31; Zr(s) 5.06 -1.40 -1.47; Al(s) 3.02 -3.38 -1.19; Al(s) 7.45 -1.92 0.14; Al(s) 5.60 -3.89 -0.11; Al(s) 4.46 1.21 -0.19; Al(s) 3.48 -5.91 -0.07; Al(s) 0.43 -2.84 -0.18"}}, "run_times": ["a search for a fragment's poses with the learned potential PET-MAD (93 atoms): 835 s on 16 vCPUs (Intel Xeon).", "a search for a step's saddles with the learned potential PET-MAD (98 atoms): 1,744 s on 16 vCPUs (Intel Xeon).", "rev-vdW-DF2 search for a saddle and its ends in our DFT code, with the learned potential PET-MAD choosing the steps, 2 runs (98 atoms): 1,266 to 1,631 s each on 16 vCPUs (AMD EPYC, Intel Xeon).", "rev-vdW-DF2 relaxation of a slab in our DFT code (84 atoms): 34 s on 16 vCPUs (Intel Xeon).", "rev-vdW-DF2 single point on a slab in our DFT code, with a search for lower electronic states, 3 runs (84 to 98 atoms): 63 to 391 s each on 16 vCPUs (AMD EPYC, Intel Xeon).", "r²SCAN+rVV10 single point on a slab in our DFT code, with a search for lower electronic states, 2 runs (84 to 98 atoms): 99 to 131 s each on 16 vCPUs (AMD EPYC).", "optB88-vdW single point on a slab in our DFT code, with a search for lower electronic states, 2 runs (84 to 98 atoms): 42 to 56 s each on 16 vCPUs (AMD EPYC).", "RPBE single point on a slab in our DFT code, with a search for lower electronic states, 2 runs (84 to 98 atoms): 31 to 36 s each on 16 vCPUs (AMD EPYC).", "searches for saddles and their ends with a learned potential, and not DFT (98 atoms): 59 s on one shared H100.", "rev-vdW-DF2 force constants of an adsorbate by finite differences in our DFT code, 3 runs (98 atoms): 395 to 1,026 s each on 16 vCPUs (Intel Xeon)."]}